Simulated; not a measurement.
{"formula": "Ag5In2Cl12", "space_group": "C2/m", "property": "magnetic ground state among collinear orders", "method": {"name": "r²SCAN+rVV10", "program": "dft", "known_error": "On oxides and halides that come out as metals without a U in our tests, it told rightly whether a magnet has a net moment or is an antiferromagnet in 25 of 44, and gave moments to 32 of 38 that have no magnetic order. Its competing phases and elements may have used any of our builds. Put on one zero, their energies agreed within 0.13 meV per atom in nine of ten, but about one magnetic run in fifty ended in another state."}, "caution": "Some of these results are doubtful; see the notes after them.", "structure": {"cell": {"a": 13.661, "b": 7.36, "c": 9.22, "beta": 104.07}, "sites": [["Ag", "2a", 0, 0, 0], ["Ag", "4i", 0.2767, 0, 0.7997], ["Ag", "4i", 0.2923, 0, 0.1254], ["In", "4h", 0, 0.2506, 0.5], ["Cl", "4i", 0.0419, 0, 0.3331], ["Cl", "4i", 0.4623, 0, 0.6745], ["Cl", "8j", 0.13, 0.2437, 0.0262], ["Cl", "8j", 0.1795, 0.2612, 0.6388]], "relaxed_in": "r²SCAN+rVV10", "starting_structure": "a calculated one from the Alexandria database"}, "values": {"magnetic_order": "none", "kind_of_order_is_decided_in_this_method": true, "net_moment_μB_per_formula_unit": 0.0}, "ground_state": {"method": "r²SCAN+rVV10", "program": "dft", "energy_above_hull_meV_per_atom": 29}, "notes_on_the_results": {"notes": ["No lower state came from starting with parallel or opposed spins. The first, coarse run had moments, which died in the relaxation.", "By the formula's charges, there are holes on its Ag or its anions, which r²SCAN+rVV10 may spread too far. So the real crystal may have moments or a gap, as most other salts with such holes do in our calculations."]}}